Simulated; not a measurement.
{"material": "amorphous Ti₅₄Nb₂₆Bi₂₀ oxide", "nominal_atomic_percent": {"Bi": 6.6, "Nb": 8.58, "O": 67.0, "Ti": 17.82}, "how_its_cells_were_made": "The learned potential PET-MAD-S 1.6 cooled 6 melts of about 101 atoms (starting temperature 3400 to 3700 K) at 76 to 81 K/ps, with its pressure corrected to DFT's, to 45% of their starting temperature, and then to 300 K in a few ps. VASP, in r²SCAN+rVV10 without spin, then relaxed each glass's atoms and volume at 0 K. Springs kept the hot anions from pairing. So fast a quench leaves more disorder than a real glass has, and the composition may really crystallise or unmix.", "cell": "Number 6 of 6. One cell's values scatter about the glass's.", "atoms_in_the_cell": {"Bi": 7, "Nb": 9, "O": 69, "Ti": 18}, "structure": {"method": "A learned potential's quench, last relaxed in r²SCAN+rVV10 by our DFT code.", "cubic_cell_side_angstrom": 11.048, "positions_angstrom": {"Bi": [[5.64, 5.18, 5.5], [2.21, 8.43, 3.29], [0.09, 2.8, 5.06], [2.67, 9.35, 9.23], [0.14, 2.36, 9.26], [5.75, 3.96, 9.03], [6.41, 10.28, 2.12]], "Nb": [[0.57, 10.96, 6.64], [10.15, 10.25, 10.96], [2.34, 5.44, 8.58], [9.65, 8.79, 5.5], [10.52, 4.14, 1.44], [6.03, 7.68, 10.68], [3.03, 3.13, 0.63], [3.0, 0.76, 3.84], [4.22, 9.85, 6.34]], "O": [[5.38, 2.99, 4.74], [6.51, 3.49, 6.96], [7.57, 7.75, 0.88], [1.38, 0.35, 5.03], [10.15, 9.12, 9.41], [0.07, 1.75, 6.99], [4.31, 8.0, 2.89], [7.86, 5.01, 5.12], [0.07, 6.05, 1.25], [1.12, 4.93, 4.66], [8.44, 10.77, 1.32], [0.93, 10.44, 10.48], [9.68, 3.91, 3.33], [5.1, 7.81, 8.99], [1.89, 6.17, 6.94], [8.42, 9.84, 4.26], [10.35, 7.08, 5.11], [10.06, 8.82, 1.26], [2.0, 8.17, 1.07], [3.98, 0.84, 5.82], [6.37, 1.33, 1.37], [5.61, 9.37, 0.3], [6.53, 0.67, 9.87], [7.63, 3.11, 10.56], [10.42, 6.57, 7.77], [6.68, 0.54, 6.3], [2.68, 5.85, 2.14], [6.91, 5.7, 10.14], [1.36, 3.89, 8.46], [4.3, 3.56, 2.12], [7.17, 3.55, 2.72], [3.47, 9.87, 4.57], [2.53, 2.64, 4.27], [0.19, 9.07, 6.55], [5.7, 8.73, 6.22], [8.71, 5.14, 1.25], [9.33, 2.36, 1.34], [10.41, 3.95, 10.62], [1.69, 10.96, 8.09], [0.01, 0.14, 1.52], [7.28, 1.21, 3.72], [2.95, 8.78, 6.99], [4.89, 6.54, 0.64], [2.61, 4.72, 10.79], [8.88, 6.88, 3.02], [2.34, 10.41, 2.5], [1.86, 6.88, 9.75], [4.34, 2.48, 10.56], [3.82, 5.43, 4.18], [1.19, 3.73, 2.03], [4.09, 5.04, 8.17], [4.43, 10.49, 8.28], [4.8, 2.02, 8.1], [9.32, 0.7, 10.16], [8.46, 8.25, 6.9], [1.61, 2.0, 10.88], [7.55, 8.16, 9.25], [9.41, 6.58, 10.27], [10.89, 9.38, 3.85], [10.27, 4.36, 6.32], [8.63, 4.27, 8.43], [2.65, 1.6, 1.97], [3.42, 11.0, 10.72], [9.59, 10.8, 6.27], [6.25, 5.95, 3.29], [9.8, 1.01, 3.78], [8.72, 2.37, 5.71], [6.66, 6.17, 7.34], [4.78, 0.79, 3.27]], "Ti": [[5.44, 1.86, 6.33], [4.55, 6.33, 2.47], [7.75, 1.41, 0.01], [1.93, 0.25, 0.84], [8.48, 4.85, 10.21], [5.67, 2.48, 2.91], [1.76, 6.5, 0.59], [8.21, 0.54, 5.26], [9.34, 7.67, 8.76], [9.91, 10.41, 2.81], [2.43, 4.43, 3.59], [8.64, 2.34, 2.97], [7.99, 5.34, 3.22], [8.42, 3.95, 6.6], [4.78, 0.78, 9.54], [9.21, 7.14, 1.2], [0.16, 5.97, 6.25], [6.53, 7.85, 7.68]]}}, "density": {"method": "The volume that VASP's r²SCAN+rVV10 gave after the learned potential's quench.", "known_error": "It was 4% from the measured density (root mean square) in 45 oxide glasses and dense films.", "g_per_cm3": 5.25}, "thermal_conductivity": {"method": "Calculated by the harmonic theory of Allen and Feldman, in r²SCAN+rVV10 without spin, by our plane-wave PAW DFT code. That relaxed the cell's atoms again at its volume, to 0.003 eV/Å, and found its force constants by perturbation theory, at 500 eV and Γ. They were interpolated to 4×4×4 wavevectors, with the long-ranged forces of the Born charges. A mode's diffusivity sums its couplings to the others by the heat flux, and we gave that sum's delta function a Gaussian's standard deviation of 1.1 meV, which is four spacings of the lower half of the modes. The modes have Bose–Einstein statistics, and the structure is frozen at every temperature. Anharmonicity, the long free paths of sound waves, any electrons' heat and a film's interfaces are left out.", "known_error": "It usually reads low, and it failed its check on films. For about 55 bulk oxide glasses at room temperature, it gave a median 0.8 of the measured value, and 0.65 to 1.1 for eight in ten. About a quarter of those were measured as diffusivities, which we multiplied by our own heat capacities. For 19 oxide and nitride films the median was 0.8 too, but that range was 0.5 to 1.6, and it predicted the changes between one laboratory's films no better than assuming none. In–Zn and In–Ga–Zn oxides read 0.45 to 0.75, and no oxide of Hf or Zr could be checked. Other temperatures are nearly unchecked, and the cold values can be much lower still, as Si₃N₄'s was at 100 K.", "cautions": ["Some of these results are doubtful; see the notes after them."], "at_300_k_w_per_m_k": 0.846, "along_x_y_and_z_at_300_k_w_per_m_k": [0.79, 0.791, 0.956], "by_temperature_w_per_m_k": {"100 K": 0.398, "150 K": 0.568, "200 K": 0.692, "250 K": 0.781, "300 K": 0.846, "400 K": 0.927, "500 K": 0.974, "600 K": 1.0}, "notes_on_the_results": {"cautions": ["In this cell, some interpolated modes away from Γ are imaginary, and are left out."]}}, "dielectric_response": {"method": "Perturbation theory in r²SCAN+rVV10 by our DFT code, on a shifted 2×2×2 mesh, with the ions' part from the harmonic modes at Γ. One soft mode can dominate that part in a cell.", "known_error": "These weren't themselves checked against measurements. In 356 oxide cells both constants were a median 2% above those of a method in VASP, whose static constant erred by about 25% against measured oxides. That one was 1.6 to 1.8 times too high for five of nine films with much La or Zr, and only 0.4 to 0.6 of the four highest measured constants, those of Nb₂O₅, SrTa₂O₆, LaLuO₃ and a bismuth borate.", "electronic_dielectric_constant": 5.28, "static_dielectric_constant": 33.9, "mean_born_charges_e": {"Bi": 4.73, "Nb": 6.24, "O": -2.66, "Ti": 5.24}}, "run_times": ["r²SCAN+rVV10 relaxation, perturbation theory with a field and Allen–Feldman sums in our DFT code (103 atoms): 840 s on 16 vCPUs (AMD EPYC)."]}